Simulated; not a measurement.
{"formula": "Ca4RhZn", "space_group": "C2/c", "property": "plasma frequency and Fermi velocity", "method": {"name": "r²SCAN", "program": "The DFT code and BoltzTraP2 26.3.1", "known_error": "In our tests on 28 metals, its plasma frequencies missed the measured ones by 13% in the median and were mostly too high, most of all in the magnets Fe and FeSn, at 1.7 and 2.6 times the measured."}, "notes": ["BoltzTraP2 interpolated the bands from 3568 irreducible k-points. The sums over the Fermi surface are at 300 K, without spin–orbit coupling. The plasma frequency is Drude's, unscreened. All electrons are taken to have one mean free path λ, which isn't calculated. Correlations that make electrons heavier are left out."], "values": {"plasma_frequency_eV": 2.73, "rms_fermi_velocity_1e5_m_per_s": 3.83, "resistivity_times_mean_free_path_1e-16_ohm_m2": 26.9, "lowest_plasma_frequency_eV": 2.32, "highest_plasma_frequency_eV": 3.4, "resistivity_times_mean_free_path_along_best_axis_1e-16_ohm_m2": 18.6, "resistivity_times_mean_free_path_along_worst_axis_1e-16_ohm_m2": 35.2}, "structure": {"cell": {"a": 9.269, "b": 13.642, "c": 6.419, "beta": 120.44}, "sites": [["Ca", "8f", 0.1161, 0.1705, 0.0847], ["Ca", "8f", 0.2115, 0.4364, 0.2925], ["Rh", "4e", 0, 0.0009, 0.25], ["Zn", "4e", 0, 0.6359, 0.25]], "relaxed_in": "r²SCAN", "starting_structure": "a calculated one from the Alexandria database"}, "ground_state": {"method": "r²SCAN", "program": "dft", "energy_above_hull_meV_per_atom": 24, "magnetic_order": "none"}, "notes_on_the_results": {"notes": ["The plasma frequency is 3.40 eV at 13° from [101] and 2.32 across that direction, with a root mean square of 2.73. On their own k-mesh, these sums have 0.57 states per eV and atom at the Fermi level.", "The resistivity times λ is 18.6 × 10⁻¹⁶ Ω m² at 21° from [101], 34.1 at 3° from [10−1] and 35.2 along b, with a harmonic mean of 26.9."]}, "run_times": {"this_property": ["r²SCAN single point with band energies, 11 runs (12 atoms, 150 k-points): from 13 s (bands at 74 k-points) to 52 s (bands at 1,190 k-points) on 16 vCPUs (AMD EPYC), summing to 5.9 min.", "BoltzTraP2, band interpolation and Boltzmann transport, 4 runs (12 atoms): from 2 s (7 bands, 74 irreducible k-points) to 8 s (8 bands, 1,268 irreducible k-points) on 4 vCPUs (AMD EPYC), summing to 16 s.", "BoltzTraP2, band interpolation and Boltzmann transport (12 atoms, 8 bands, 3,568 irreducible k-points): 38 s on 32 vCPUs (AMD EPYC).", "Together these used 1.9 vCPU-hours."]}}